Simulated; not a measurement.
{"formula": "EuVF6", "space_group": "R-3", "property": "Bader charges", "method": {"name": "r²SCAN+U (U = 1 eV on V), with Bader's analysis of the density", "program": "our DFT code", "known_error": "In our tests on over 100 crystals, our DFT code's and VASP's mean charges of an element differed by 0.01 e in the median, and by about 0.3 e at most, in perchlorates, where our DFT code's match a calculation with all the electrons."}, "notes": ["A Bader charge is not an oxidation state: in a salt it's usually smaller, and in an alloy it also counts how the atoms share the space.", "Our own script averages the atoms' charges, and gives any maximum of the density on a bond between two like atoms of a non-metal or metalloid to those atoms.", "Electrons between the atoms, as in an electride, count as an atom's unless the density has a maximum there.", "The remaining notes are on the crystal's structure and ground state.", "r²SCAN can make the volume of a compound of divalent Eu 5% too small. It also binds trivalent Eu too weakly, by about 0.6 eV for each Eu atom beyond its usual error, in our test against measurement.", "r²SCAN+U can choose the wrong magnetic order, or give one to a crystal that really has none."], "caution": "The crystal's structure or ground state is in some doubt; see the notes after the results.", "structure": {"cell": {"a": 5.39, "c": 14.739}, "sites": [["Eu", "3a", 0, 0, 0], ["V", "3b", 0, 0, 0.5], ["F", "18f", 0.0362, 0.3909, 0.2425]], "relaxed_in": "r²SCAN+U (U = 1 eV on V)", "starting_structure": "a calculated one, made by putting other elements into a structure from the Materials Project or the Crystallography Open Database and relaxing it with the learned potential PET-OMat"}, "values": {"mean_charges_e": {"Eu": 2.2, "V": 2.25, "F": -0.74}, "mean_basin_volumes_Å3": {"Eu": 16.6, "V": 7.2, "F": 16.3}}, "ground_state": {"method": "r²SCAN+U", "program": "our DFT code", "energy_above_hull_meV_per_atom": 35, "magnetic_order": "ferromagnetic", "kind_of_order_is_decided_in_this_method": false}, "notes_on_the_results": {"notes": ["The remaining notes are on the crystal's structure and ground state.", "The crystal's relaxation moved far from the starting structure.", "Its Eu has a moment of about 6 μB, which marks it as trivalent, or nearly so. The real trivalent ion has no moment in its ground state, since its orbital moment, which is left out here, cancels its spin. r²SCAN+U also puts its one empty majority-spin 4f level at or just above the Fermi level, which closes any real gap or makes it far too narrow.", "The magnetic order is undecided, since the lowest states are too close to rank with confidence.", "In its magnetic order, a distortion strains the crystal by up to 2.5% and shifts atoms by up to 0.06 Å, which is averaged out in the structure that is given.", "r²SCAN puts europium's filled 4f states too high, which often closes a gap, and then makes its magnetic order unreliable. In that functional the crystal's electrons nearly fill whole bands, so the real one may well be a semiconductor."]}, "run_times": {"this_property": ["Our DFT code, r²SCAN+U single point with Bader charges (8 atoms, 810 k-points, spin-polarised): 89 s on 16 vCPUs (AMD EPYC)."]}}